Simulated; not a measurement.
{"formula": "C16H16CaO5S", "space_group": "Cmc2_1", "property": "spin–orbit splittings at the band edges", "method": {"name": "r²SCAN with spin–orbit coupling", "program": "dft", "known_error": "In our tests on 11 semiconductors with no atom heavier than tellurium, r²SCAN's split-off energies were typically 5% under the measured ones (in Carrier and Wei, arXiv:cond-mat/0403409), while its gaps are usually too narrow, and its spin splittings have had only one test against measurement (Sakano et al., arXiv:1205.3005)."}, "notes": ["The bands, and so the gap, were made self-consistent with spin–orbit coupling, with no atom moved.", "Coordinates of k are in the reciprocal axes of the conventional cell.", "The remaining notes are on the crystal's structure and ground state.", "The gap in r²SCAN+rVV10 is typically 20 to 30% too narrow, by our tests."], "values": {"r²SCAN_gap_without_the_coupling_eV": 3.93, "r²SCAN_gap_with_the_coupling_eV": 3.93, "valence_top_at": "near k = (0.17, 0.5, 0)", "conduction_bottom_at": "Γ", "valence_spin_splitting_meV": 0, "valence_spin_splitting_coefficient_α_eV_Å": "under 0.05", "conduction_spin_splitting_meV": 0, "conduction_spin_splitting_coefficient_α_eV_Å": "under 0.05"}, "structure": {"cell": {"a": 24.606, "b": 9.43, "c": 6.84}, "sites": [["Ca", "4a", 0, 0.0609, 0.0113], ["H", "8b", 0.0519, 0.3948, 0.1508], ["H", "8b", 0.0518, 0.4733, 0.8431], ["H", "8b", 0.0924, 0.3693, 0.3632], ["H", "8b", 0.1322, 0.0269, 0.4807], ["H", "8b", 0.1431, 0.4119, 0.8071], ["H", "8b", 0.2087, 0.1048, 0.2698], ["H", "8b", 0.2173, 0.4956, 0.5893], ["H", "8b", 0.2515, 0.3387, 0.3249], ["C", "8b", 0.0546, 0.414, 0.3074], ["C", "8b", 0.0848, 0.1688, 0.7734], ["C", "8b", 0.1328, 0.215, 0.6554], ["C", "8b", 0.1517, 0.1282, 0.5047], ["C", "8b", 0.1574, 0.3462, 0.688], ["C", "8b", 0.1944, 0.1724, 0.387], ["C", "8b", 0.1993, 0.3918, 0.5671], ["C", "8b", 0.2181, 0.3046, 0.4173], ["O", "4a", 0, 0.1739, 0.3393], ["O", "8b", 0.0599, 0.0575, 0.7189], ["O", "8b", 0.0703, 0.2383, 0.9211], ["S", "4a", 0, 0.3225, 0.4248]], "relaxed_in": "r²SCAN+rVV10", "starting_structure": "a measured one from the Crystallography Open Database"}, "ground_state": {"method": "r²SCAN+rVV10", "program": "dft", "energy_above_hull_meV_per_atom": 155, "magnetic_order": "none"}, "notes_on_the_results": {"notes": ["Without the coupling, neither edge is a threefold level that lies clear of the other bands, so no split-off energy is given.", "Spins at the valence edge: the band's two branches lie within 1 meV of each other. Near the zone-boundary point k = (0.5, 0.5, 0) they have no splitting that is linear in k, or one with a coefficient under 0.05 eV Å. The fit gives about 0.005, which is too small to be resolved here.", "Spins at the conduction edge: the band's two branches lie within 1 meV of each other. Near Γ they have no splitting that is linear in k, or one with a coefficient under 0.05 eV Å.", "The remaining notes are on the crystal's structure and ground state.", "Its volume ends 6% smaller than in the measured structure from which it began. The calculation leaves out thermal and zero-point expansion."]}, "run_times": {"this_property": ["r²SCAN single point, 2 runs (78 atoms): 12 s (12 k-points) and 25 s (48 k-points) on 16 vCPUs (AMD EPYC).", "r²SCAN single point with band energies, 2 runs (78 atoms, 12 k-points): 19 s (bands at 18 k-points) and 52 s (bands at 43 k-points) on 16 vCPUs (AMD EPYC).", "r²SCAN+SOC single point with band energies (78 atoms, 12 k-points, with a search for the band edges over many further k-points): 1.8 min on 16 vCPUs (AMD EPYC).", "Together these used 58 vCPU-minutes."]}}